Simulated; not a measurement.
{"formula": "Zn8TeSe7", "space_group": "F-43m", "property": "elastic stiffness", "method": {"name": "r²SCAN, from the stresses under strains of about 1% with the atoms relaxed, at 0 K", "program": "dft", "known_error": "In our tests of r²SCAN on semiconductors and insulators without moments, the bulk modulus was typically 6% from the measured one (167 crystals), and the shear modulus 4%, mostly too high (57)."}, "notes": ["The constants are the independent ones, in Voigt's notation.", "The first three moduli are a polycrystal's, as Hill's means of Reuss's and Voigt's bounds, and they give the sound speeds and the Debye temperature. The hydrostatic bulk modulus is a single crystal's, in the limit of zero pressure. The minimum conductivity is Cahill's estimate of what vibrations alone would carry in the same solid fully disordered, at high temperature, and isn't the crystal's.", "An elastically stable crystal can still have unstable vibrations.", "The values leave out spin–orbit coupling.", "The remaining notes are on the crystal's structure and ground state.", "The gap in r²SCAN is typically 20 to 30% too narrow, by our tests.", "With spin–orbit coupling a gap in r²SCAN is usually too narrow, so it needn't be nearer the real one than the gap without."], "structure": {"cell": {"a": 11.449}, "sites": [["Zn", "16e", 0.1299, 0.1299, 0.1299], ["Zn", "16e", 0.6247, 0.6247, 0.6247], ["Te", "4a", 0, 0, 0], ["Se", "4b", 0.5, 0.5, 0.5], ["Se", "24g", 0.5005, 0.25, 0.25]], "relaxed_in": "r²SCAN", "starting_structure": "an ordered model of a disordered alloy, made by putting other elements into a structure from the Materials Project or the Crystallography Open Database and relaxing it with the learned potential PET-OMat"}, "values": {"bulk_modulus_GPa": 62.6, "shear_modulus_GPa": 29.2, "young_modulus_GPa": 75.9, "poisson_ratio": 0.3, "elastically_stable": true, "elastic_constants_GPa": {"C11": 86.9, "C12": 50.4, "C44": 40.1}, "density_g_per_cm3": 5.33, "hydrostatic_bulk_modulus_GPa": 62.6, "bulk_modulus_bounds_GPa": [62.6, 62.6], "shear_modulus_bounds_GPa": [27.1, 31.4], "universal_anisotropy_index": 0.79, "bulk_over_shear_modulus": 2.14, "young_moduli_along_x_y_z_GPa": [49.9, 49.9, 49.9], "linear_compressibilities_along_x_y_z_per_TPa": [5.33, 5.33, 5.33], "longitudinal_sound_speed_km_per_s": 4.37, "transverse_sound_speed_km_per_s": 2.34, "mean_sound_speed_km_per_s": 2.62, "debye_temperature_K": 272, "minimum_lattice_thermal_conductivity_W_per_m_K": 0.61}, "ground_state": {"method": "r²SCAN", "program": "dft", "energy_above_hull_meV_per_atom": 13, "magnetic_order": "none"}, "run_times": {"this_property": ["r²SCAN relaxation in a fixed cell for the elastic constants, 2 runs (16 atoms, 4×4×4 k-mesh, 4 steps): 21 to 23 s each on 16 vCPUs (AMD EPYC)."]}}